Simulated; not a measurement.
{"formula": "Rb3P2Br9", "space_group": "P-3m1", "property": "refractive index and optical absorption", "method": {"name": "r²SCAN+rVV10 by independent particles, moved to HSE06's gap, without excitons, local fields, phonons or spin–orbit coupling", "program": "dft", "known_error": "In our tests on 54 crystals with direct gaps over 1.2 eV, it missed the refractive index measured below the gap by 3% on average, while Abbe numbers were about a quarter too high, and absorption near the edge was often only half the measured."}, "notes": ["Local fields, which are strong in a molecule or a molecular ion, would lower the index most along its bonds, and can halve the birefringence.", "The onsets share the error of HSE06's gap. In our tests on 150 semiconductors to which it gave 1 to 4 eV, HSE06 missed the measured gap by 0.3 eV on average, and was up to about 1 eV too narrow in ionic ones.", "The remaining notes are on the crystal's structure and ground state.", "The gap of a halide in r²SCAN+rVV10 is typically 25 to 35% too narrow, by our tests."], "caution": "Some of these results are doubtful; see the notes after them.", "structure": {"cell": {"a": 7.41, "c": 9.08}, "sites": [["Rb", "1a", 0, 0, 0], ["Rb", "2d", "1/3", "2/3", 0.3176], ["P", "2d", "1/3", "2/3", 0.8102], ["Br", "3e", 0.5, 0, 0], ["Br", "6i", 0.175, 0.825, 0.6678]], "relaxed_in": "r²SCAN+rVV10", "starting_structure": "a calculated one, made by putting other elements into a structure from the Materials Project or the Crystallography Open Database and relaxing it with the learned potential PET-OMat"}, "values": {"refractive_index_at_long_wavelengths": 2.34, "electronic_permittivity": 5.5, "refractive_index_at_589_nm": 2.82, "refractive_index_at_589_nm_by_polarisation": {"across c": 2.77, "along c": 2.92}, "birefringence_at_long_wavelengths": 0.012, "birefringence_at_589_nm": 0.144, "abbe_number": null, "onset_of_direct_absorption_at_1_per_μm_eV": 2.08, "onset_above_band_gap_eV": 0.05, "onset_of_direct_absorption_at_10_per_μm_eV": 2.42, "direct_absorption_at_589_nm_per_μm": 1.3, "efficiency_of_an_ideal_solar_cell_0.5_μm_thick_by_direct_absorption_percent": 20.0}, "ground_state": {"method": "r²SCAN+rVV10", "program": "dft", "energy_above_hull_meV_per_atom": 0, "magnetic_order": "none"}, "notes_on_the_results": {"notes": ["Every transition is moved up by 0.44 eV, which makes the least direct gap 2.04 eV, as in HSE06. That is also its band gap.", "The transition across r²SCAN+rVV10's least direct gap, at Γ, is allowed: its Kane energy 2|p|²/m is 1.99 eV, as a mean over polarisations (0.00 across c and 6.0 along c).", "Some polarisation reaches 1 per μm at 2.04 eV, and at 2.36 eV all of them do, a spread of 0.32 eV. By axis, it is first reached at 2.36 eV across c and 2.04 eV along c.", "Up to 9 eV, the mean ε₂, smoothed by 0.1 eV, has peaks of 7.8 at 3.4 eV, 4.2 at 4.0 eV and 4.4 at 4.9 eV.", "Light of 589 nm lies above the direct gap, so the index there is the real part of a complex one, which we haven't tested and which can change fast with the wavelength. The mean index rises by 0.4595 from 656 to 486 nm, for an Abbe number of 4.0, which doesn't count, since the crystal absorbs at or near those wavelengths.", "Sunlight (AM1.5G) offers 13.8 mA/cm² above the band gap of 2.04 eV, of which a film 500 nm thick on a mirror, with no reflection at its front, absorbs 12.5. With only the radiative loss of a perfect absorber with that gap, a film's efficiency would be 20.0%."]}, "run_times": {"this_property": ["HSE06 single point with band energies (14 atoms, 18 k-points, bands at 2 k-points): 9 s on 16 vCPUs (AMD EPYC).", "r²SCAN+rVV10 single point with independent-particle optics (14 atoms, 36 k-points, 126 bands, k·p interpolation between the k-points): 70 s on 4 vCPUs (Intel Xeon).", "r²SCAN+rVV10 single point with independent-particle optics (14 atoms, 36 k-points, 1 k-point for the optics, 27 empty bands): 34 s on 4 vCPUs (Intel Xeon).", "Together these used 9.3 vCPU-minutes."]}}